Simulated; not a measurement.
{"formula": "V6O5F19", "space_group": "P1", "property": "relaxed structure and formation energy", "method": {"name": "r²SCAN+U+rVV10 (U = 1 eV on V)", "program": "dft", "known_error": "On oxides and halides with a U in our tests, it missed measured formation enthalpies by 0.03 eV per atom and volumes by 2% on average; but in 131 F-rich crystals, r²SCAN+rVV10, mostly without a U, made every volume smaller than the measured one, by 6% on average. Its competing phases and elements may have used any of our builds. Put on one zero, their energies agreed within 0.13 meV per atom in nine of ten, but about one magnetic run in fifty ended in another state."}, "notes": ["The energies of the metals with a U, and of O₂, F₂ and Cl₂, each have a shift that is fitted to measured formation enthalpies.", "In our tests on fluorides of Cr and Co, the method favoured the metal's higher valence by about 0.2 eV per metal atom, which bears on the energy above the hull.", "A label such as V1 counts that element's sites, in the structure's order.", "The formation energy is relative to V's fitted energy, O₂'s fitted energy and F₂'s fitted energy.", "Its gap is called direct or indirect in the zone of the magnetic cell, which is twice as large as the crystal's primitive cell and folds its bands.", "In our tests on five chlorides and bromides, the gap in r²SCAN with a U was up to 1.5 eV too narrow. We have tested no fluoride, whose gap may be several eV too narrow.", "r²SCAN+U+rVV10 can choose the wrong magnetic order, or give one to a crystal that really has none.", "A U can give moments to a compound with one d electron that really has none, as it does the metal SrVO₃, and VO₂, whose ions really pair."], "caution": "Some of these results are doubtful; see the notes after them.", "structure": {"cell": {"a": 5.505, "b": 5.507, "c": 12.138, "alpha": 76.91, "beta": 89.42, "gamma": 87.35}, "sites": [["V", "1a", 0, 0, 0], ["V", "1a", -0.0109, 0.5646, 0.6659], ["V", "1a", 0.4604, 0.0357, 0.6658], ["V", "1a", 0.458, 0.7139, 0.3335], ["V", "1a", 0.5542, 0.5077, 0.9999], ["V", "1a", 0.9579, 0.2144, 0.3334], ["O", "1a", 0.2624, 0.835, 0.6657], ["O", "1a", 0.2658, 0.5132, 0.3334], ["O", "1a", 0.7529, 0.7093, 0.9997], ["O", "1a", 0.764, 0.0153, 0.3332], ["O", "1a", 0.789, 0.2107, 1.0005], ["F", "1a", 0.0141, 0.9879, 0.8581], ["F", "1a", 0.0253, 0.3268, 0.191], ["F", "1a", 0.0226, 0.6704, 0.5212], ["F", "1a", 0.2524, 0.318, 0.6646], ["F", "1a", 0.251, 0.9956, 0.3352], ["F", "1a", 0.2731, 0.6791, -0.0008], ["F", "1a", 0.2622, 0.1664, 0], ["F", "1a", 0.5229, 0.4927, 0.8591], ["F", "1a", 0.519, 0.1609, 0.5239], ["F", "1a", 0.5183, 0.8332, 0.1909], ["F", "1a", 0.5144, 0.0222, 0.8077], ["F", "1a", 0.5213, 0.3542, 0.1409], ["F", "1a", 0.5241, 0.6855, 0.476], ["F", "1a", 0.7643, 0.3413, 0.6663], ["F", "1a", 0.7526, 0.4992, 0.3315], ["F", "1a", 0.7456, 0.8288, 0.6673], ["F", "1a", 1.0159, 0.8438, 0.1416], ["F", "1a", 1.027, 0.5218, 0.8105], ["F", "1a", 1.0194, 0.1904, 0.476]], "relaxed_in": "r²SCAN+U+rVV10 (U = 1 eV on V)", "before_relaxation": {"source": "a calculated one from the Materials Project", "space_group": "P1", "cell": {"a": 5.377, "b": 5.612, "c": 14.807, "alpha": 79.63, "beta": 89.63, "gamma": 86.89}, "sites": [["V", "1a", 0, 0, 0], ["V", "1a", 0.0041, 0.5944, 0.6665], ["V", "1a", 0.4775, 0.053, 0.6721], ["V", "1a", 0.4815, 0.7311, 0.3385], ["V", "1a", 0.5474, 0.5097, 0.9979], ["V", "1a", 0.9733, 0.2422, 0.331], ["O", "1a", 0.3083, 0.8151, 0.6922], ["O", "1a", 0.3103, 0.4999, 0.3562], ["O", "1a", 0.7218, 0.7454, 0.9763], ["O", "1a", 0.746, 0.0791, 0.3137], ["O", "1a", 0.8098, 0.245, 0.9783], ["F", "1a", 0.0912, 0.9598, 0.8885], ["F", "1a", 0.1102, 0.3216, 0.2213], ["F", "1a", 0.119, 0.6654, 0.5532], ["F", "1a", 0.2198, 0.2928, 0.6916], ["F", "1a", 0.2314, 0.9807, 0.3613], ["F", "1a", 0.2445, 0.6385, 0.0262], ["F", "1a", 0.2822, 0.1252, 0.0277], ["F", "1a", 0.4419, 0.4644, 0.8894], ["F", "1a", 0.4459, 0.1682, 0.554], ["F", "1a", 0.4465, 0.8477, 0.2198], ["F", "1a", 0.6037, 0.0798, 0.7794], ["F", "1a", 0.6044, 0.3804, 0.1144], ["F", "1a", 0.612, 0.7368, 0.4478], ["F", "1a", 0.7357, 0.4307, 0.6424], ["F", "1a", 0.7911, 0.5608, 0.3084], ["F", "1a", 0.791, 0.9019, 0.6447], ["F", "1a", 0.9275, 0.8711, 0.1142], ["F", "1a", 0.9533, 0.5762, 0.7856], ["F", "1a", 0.956, 0.2524, 0.4498]]}}, "values": {"formation_energy_eV_per_atom": -2.728, "energy_above_hull_meV_per_atom": 19, "band_gap_eV": 1.76, "gap_is_direct": true, "least_direct_gap_eV": 1.76, "density_g_per_cm3": 3.46, "volume_Å3_per_atom": 11.94, "magnetic_order": "antiferromagnetic", "kind_of_order_is_decided_in_this_method": true, "net_moment_μB_per_formula_unit": 0.0, "dimensions_of_bonding": 2, "is_polar": true, "nearest_neighbours_Å": {"V–O": 1.57, "V–F": 1.73}, "neighbours": {"V1 and V5": "2 O (1 at 1.59 to 1.60 and 1 at 2.04 to 2.15 Å) and 4 F (3 at 1.74 to 1.77 and 1 at 2.27 to 2.53 Å)", "V2": "5 F (2 at 1.73, 1 at 1.78 and 2 at 1.94 Å) and 1 O at 2.17 Å [VF₅O octahedron, uneven bonds, angles 81 to 99°]", "V3": "1 O at 1.59 Å and 5 F (2 at 1.74, 2 at 1.89 and 1 at 2.43 Å)", "V4 and V6": "2 O (1 at 1.57 and 1 at 2.42 Å) and 4 F at 1.74 to 1.97 Å [VO₂F₄ octahedron, uneven bonds, angles 76 to 104°]", "O1, O2 and O4": "2 V (1 at 1.57 to 1.59 and 1 at 2.17 to 2.42 Å) (178 to 179° apart)", "O3 and O5": "2 V (1 at 1.59 to 1.60 and 1 at 2.04 to 2.15 Å) (173 to 176° apart)", "F1, F2, F3, F8, F9, F10, F11, F12, F13, F17, F18 and F19": "1 V at 1.73 to 1.74 Å", "F4, F5, F15 and F16": "2 V at 1.89 to 1.97 Å (161 to 169° apart)", "F6, F7 and F14": "2 V (1 at 1.75 to 1.78 and 1 at 2.27 to 2.53 Å) (161 to 180° apart)"}, "shortest_distances_of_other_pairs_Å": {"V–V": 3.63}, "lowest_mixture_of_other_formulas": [{"formula": "VOF3", "space_group": "P2_1/c", "share_of_atoms": 0.833, "formation_energy_eV_per_atom": -2.7, "structure_is_from": "our own calculations"}, {"formula": "VF4", "space_group": "P2_1/c", "share_of_atoms": 0.167, "formation_energy_eV_per_atom": -2.982}], "energy_above_that_mixture_meV_per_atom": 19}, "notes_on_the_results": {"notes": ["DFT reaches this structure both by itself and after a learned potential has taken the relaxation's first steps. No distortion of lower symmetry was looked for, except any that an order of spins or orbitals brings, so the crystal may be unstable against one.", "The hull is built from a list of measured and predicted phases of these elements, in the same method. Most of those were relaxed by a learned potential and then loosely by DFT, which in a few left the potential's cell as it was. Where a further search of such a phase's structure and magnetic order ended lower and lowers the hull, that result counts.", "The crystal's relaxation moved far from the starting structure.", "Through their 2 O and 4 F, V1 and V4 to V6 each share corners with 4 V (V–O/F–V 161 to 179°). Through their 1 O and 5 F, V2 and V3 each share corners with 4 V (V–O/F–V 168 to 180°).", "The strongest bonds, judged by their lengths, form layers, and the shortest contact between those is F–F at 2.75 Å.", "Another structure of this formula, one from the Materials Project in space group P1 too, lies 1 meV per atom above the crystal, which counts as a tie, and its volume is about 2% larger.", "Occupations of the d shells' natural orbitals, out of 1 for each spin, with U = 1 eV on V: V1, 0.35, 0.33, 0.31, 0.29, 0.23 in both spins; V2, majority 0.97, 0.32, 0.24, 0.22, 0.21 and minority 0.28, 0.21, 0.20, 0.18, 0.10; V3, majority 0.36, 0.34, 0.33, 0.28, 0.21 and minority 0.36, 0.33, 0.30, 0.29, 0.21; V4, 0.38, 0.34, 0.31, 0.28, 0.21 in both spins. Other sites are left out.", "The electrons with a U may settle in several states, and this is the lowest that a search found in this cell."]}, "run_times": {"relaxation_and_ground_state": ["The learned potential PET-OMat, first guess at the structure, which DFT may not use (30 atoms): 19 s on 4 vCPUs (AMD EPYC).", "r²SCAN+U+rVV10 single point, 49 runs: from 7 s (30 atoms, 32 k-points, light settings) to 2.1 min (60 atoms, 36 k-points, spin-polarised, light settings) on 16 vCPUs, summing to 31 min.", "r²SCAN+U+rVV10 search for the lowest filling of the orbitals, 4 runs (spin-polarised, light settings): from 25 s to 70 s (both of those: 60 atoms, 4 k-points) on 16 vCPUs, summing to 3.0 min.", "r²SCAN+U+rVV10 relaxation, 16 runs (spin-polarised): from 14 s (30 atoms, 18 k-points, 2 steps) to 3.6 min (60 atoms, 75 k-points, 3 steps) on 16 vCPUs, summing to 27 min.", "r²SCAN+U+rVV10 single point with band energies, 2 runs (60 atoms, 75 k-points, spin-polarised): 6.5 min (bands at 46 k-points) and 11 min (bands at 95 k-points) on 16 vCPUs (Intel Xeon).", "Together these used 21 vCPU-hours."]}}